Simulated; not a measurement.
{"formula": "C16H16ClNO2S2", "space_group": "Pc", "property": "refractive index and optical absorption", "method": {"name": "r²SCAN+rVV10 by independent particles, moved to HSE06's gap, without excitons, local fields, phonons or spin–orbit coupling", "program": "dft", "known_error": "In our tests on three crystals of molecules or rare-gas atoms the refractive index was 6 to 9% too high, partly because their relaxed cells are denser than the measured ones."}, "notes": ["Local fields, which are strong in a molecule or a molecular ion, would lower the index most along its bonds, and can halve the birefringence, though they hardly changed a carbonate's.", "The onsets rest on HSE06's gap, which is too narrow in such crystals, and leave out excitons, which lower a real edge and so take back much of that error, or reverse it. In our two tests, that gap lay 0.3 and 0.4 eV above the measured edge of absorption.", "Coordinates of k are in the reciprocal axes of the conventional cell.", "The remaining notes are on the crystal's structure and ground state.", "In a crystal of molecules, the gap in r²SCAN+rVV10 was typically 35 to 45% narrower than by G₀W₀ in our tests."], "caution": "Some of these results are doubtful; see the notes after them.", "structure": {"cell": {"a": 4.76, "b": 11.261, "c": 13.855, "beta": 90.58}, "sites": [["C", "2a", 0, -0.003, 0], ["C", "2a", -0.0109, 0.4469, 0.2372], ["C", "2a", -0.0001, 0.1342, 0.4725], ["C", "2a", 0.0576, 0.4661, 0.0665], ["C", "2a", 0.0452, 0.0718, 0.2993], ["C", "2a", 0.1302, 0.4981, 0.6607], ["C", "2a", 0.1578, 0.1532, 0.3784], ["C", "2a", 0.2266, 0.1319, 0.7875], ["C", "2a", 0.3481, 0.4101, 0.6719], ["C", "2a", 0.4184, 0.4137, 0.4972], ["C", "2a", 0.4403, 0.3671, 0.7694], ["C", "2a", 0.4825, 0.3705, 0.5921], ["C", "2a", 0.7216, 0.3291, 0.1257], ["C", "2a", 0.7877, 0.3608, 0.2205], ["C", "2a", 0.8508, 0.3819, 0.0479], ["C", "2a", 0.8929, 0.0741, 0.9168], ["H", "2a", 0.0394, 0.4709, 0.3112], ["H", "2a", 0.0947, 0.186, 0.5311], ["H", "2a", 0.1412, 0.2453, 0.3543], ["H", "2a", 0.2142, 0.0244, 0.0191], ["H", "2a", 0.1624, 0.0806, 0.2328], ["H", "2a", 0.382, 0.1349, 0.3894], ["H", "2a", 0.477, 0.4424, 0.818], ["H", "2a", 0.6327, 0.3152, 0.7639], ["H", "2a", 0.6503, 0.3061, 0.5974], ["H", "2a", 0.68, 0.3197, 0.2802], ["H", "2a", 0.6742, 0.0525, 0.8986], ["H", "2a", 0.7833, 0.1656, 0.4634], ["H", "2a", 0.7983, 0.3586, 0.9741], ["H", "2a", 0.8697, 0.0128, 0.0633], ["H", "2a", 0.8227, 0.0903, 0.2841], ["H", "2a", 0.9005, 0.1676, 0.9363], ["O", "2a", 0.1915, 0.49, 0.488], ["O", "2a", 0.5435, 0.3908, 0.4235], ["N", "2a", 0.0606, 0.0524, 0.8306], ["S", "2a", 0.1865, 0.2788, 0.8345], ["S", "2a", 0.4536, 0.1007, 0.7002], ["Cl", "2a", 0.4746, 0.219, 0.1054]], "relaxed_in": "r²SCAN+rVV10", "starting_structure": "a measured one from the Crystallography Open Database"}, "values": {"refractive_index_at_long_wavelengths": 1.87, "electronic_permittivity": 3.5, "refractive_index_at_589_nm": 1.95, "refractive_index_at_589_nm_by_polarisation": {"at 42° from a": 1.79, "along b": 1.92, "at 41° from c": 2.11}, "birefringence_at_long_wavelengths": 0.265, "birefringence_at_589_nm": 0.324, "abbe_number": 14, "onset_of_direct_absorption_at_1_per_μm_eV": 3.0, "onset_above_band_gap_eV": 0.06, "onset_of_direct_absorption_at_10_per_μm_eV": 3.74, "direct_absorption_at_589_nm_per_μm": 0, "efficiency_of_an_ideal_solar_cell_0.5_μm_thick_by_direct_absorption_percent": 3.6}, "ground_state": {"method": "r²SCAN+rVV10", "program": "dft", "energy_above_hull_meV_per_atom": 203, "magnetic_order": "none"}, "notes_on_the_results": {"notes": ["Every transition is moved up by 0.81 eV, which makes the least direct gap 3.00 eV, as in HSE06. The band gap in HSE06 is 2.94 eV, and without phonons nothing is absorbed between the two.", "The transition across r²SCAN+rVV10's least direct gap, at the zone-boundary point k = (0.5, 0, 0), is weak: its Kane energy 2|p|²/m is 0.12 eV, as a mean over polarisations. Several states lie at each end, and the Kane energy is summed over those at one end. The first transition at that point whose mean Kane energy is 1 eV or more lies 0.79 eV higher.", "Some polarisation reaches 1 per μm at 3.00 eV, but from 3.41 to 3.68 eV none does, and only at 3.82 eV do they all. The first polarisation lies along b and the last at 22° from c, 90° apart. In between, the strongest absorption falls back to 0.68 per μm, at 3.56 eV.", "Up to 10 eV, the mean ε₂, smoothed by 0.1 eV, has 5 peaks, of which the lowest in energy and the most prominent are 2.6 at 3.9 eV, 3.0 at 4.7 eV, 3.0 at 5.5 eV and 3.0 at 5.9 eV.", "Sunlight (AM1.5G) offers 2.2 mA/cm² above the band gap of 2.94 eV, of which a film 500 nm thick on a mirror, with no reflection at its front, absorbs 1.5 by direct transitions. With only the radiative loss of a perfect absorber with that gap, a film's efficiency would be 3.6%.", "A weaker band lies below the main absorption, and the onset at 1 per μm may be either's.", "The remaining notes are on the crystal's structure and ground state.", "Its volume ends 7% smaller than in the measured structure from which it began. The calculation leaves out thermal and zero-point expansion."]}, "run_times": {"this_property": ["HSE06 single point with band energies (76 atoms, 12 k-points, bands at 5 k-points): 79 s on 32 vCPUs (Intel Xeon).", "r²SCAN+rVV10 single point with independent-particle optics (76 atoms, 30 k-points, 297 bands, k·p interpolation between the k-points): 71 s on 16 vCPUs (AMD EPYC).", "r²SCAN+rVV10 single point with independent-particle optics (76 atoms, 30 k-points, 1 k-point for the optics, 98 empty bands): 55 s on 16 vCPUs (AMD EPYC).", "Together these used 76 vCPU-minutes."]}}